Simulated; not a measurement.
{"material": "amorphous SiO₂/largely crystalline HfO₂ with an oxide layer of 75% Pm and 25% Mg", "family": "dipole layers between amorphous silica and largely crystalline hafnia", "design": {"dopant": "Pm", "codopant": "Mg", "share": 25}, "added_cations_1e14_per_cm2": {"Mg": 1.81, "Pm": 5.44}, "method": "Learned potentials made this structure. NEP89 quenched the two films, and PET-MAD relaxed them, and then, with every mass set to 25 u, melted the middle of the stack at 5000 K, held it at 3200 K for 4.5 ps, cooled it to 1400 K in 9 ps and then to 100 K, and relaxed it. r²SCAN in our DFT code at 500 eV (PAW, Γ point, dipole correction) then relaxed it for up to 12 steps, towards 0.12 eV/Å. Atoms tagged 0 stayed where the potentials put them, and those tagged 2 moved as one body. The undoped stacks' and crystalline oxides' values were calculated beforehand in our DFT code, with the same PAW files. A threshold shift is the vacuum step of a blank, which is the same stack with a layer of HfO₂, less this stack's. The learned potential is poor for open 4f shells, so it melted La in place of Pm, and only the DFT relaxation tells the two apart. There Pm is trivalent, with its 4f electrons held in the core, so their levels are left out of the gap.", "check_against_measurements": "This method missed its check: for six elements, differences between mean shifts were 0.32 V off, where 0.25 was allowed and predicting no change gives 0.44. That supports a large change's direction, and not its size. The other quantities are unchecked. No measured shift was compared for Pm.", "limits": "There is no silicon channel, gate metal or fixed charge, and the layer was put at the interface by hand. The potentials have no explicit long-range electrostatics. PET-MAD's energies favour large dipoles more than r²SCAN's do, so it probably exaggerates differences between layers. The slab's free faces can set its gap. The melt's height is fixed by an assumed volume for each oxide, which the added thickness mostly repeats.", "note": "This is one small glass. Its step scatters from glass to glass by 0.6 to 1.2 V, depending on the layer, so only the mean of many is a prediction. A state's shares are as our DFT code divides it among the atoms, and another division would give other shares.", "caution": "Some of these results are doubtful; see the notes after them.", "zero_of_the_shifts": "The blank only adds HfO₂ to HfO₂, which should shift nothing, yet its vacuum step lies 0.26 ± 0.05 V from that of the stack with no layer, for an unknown cause. So the zero of these shifts is unsure by about that much, and those from the blank were mostly more negative than the measured ones.", "threshold_shift_of_all_cells_V": {"mean": -0.619, "standard_error": 0.078, "cells": 128, "mean_from_the_stack_with_no_layer": -0.355}, "r2SCAN": {"vacuum_step_hafnia_less_silica_eV": -2.187, "slab_gap_eV": 3.498, "highest_filled_state_shares": {"O": 0.95, "Si": 0.02, "Hf": 0.0, "Pm": 0.03, "Mg": 0.0}, "lowest_empty_state_shares": {"O": 0.41, "Si": 0.0, "Hf": 0.59, "Pm": 0.0, "Mg": 0.0}, "threshold_shift_V": 1.439, "largest_force_left_eV_per_angstrom": 0.2, "dopants": {"Mg": {"effective_coordination_number": 3.75, "oxygen_bond_angstrom": 1.972, "share_of_its_oxygens_on_Si": 0.5, "share_of_its_oxygens_on_Hf": 0.5}, "Pm": {"effective_coordination_number": 4.91, "oxygen_bond_angstrom": 2.36, "share_of_its_oxygens_on_Si": 0.58, "share_of_its_oxygens_on_Hf": 0.5}}, "Si_O_Si_bridges": 38, "oxygens_on_one_Si": 20, "O_O_bonds": 0}, "structure_from_the_learned_potentials": {"cell_angstrom": [10.5, 10.5, 29.0], "elements": "O Si Si O Si Si O O O O O O O O Si Si O Si O O Si O Si O O O O O O O O O Si Si Si Si O Si O O O O O O O O O Si Si Si O O Si O Si Si Si O O Si O Si O O O O O O O O Si O O O O Hf O Hf Hf O O Hf O O Hf O O O O O O O O O Hf O O O O Hf Hf O Hf Hf Hf O O Hf O Hf O O Hf Hf Hf O Hf O Hf Hf O Hf O O O O O O O O O O O O Hf O O Hf O O Hf Hf O O O O Pm Pm O O O O Pm O Pm Mg Pm Mg O O O O Pm", "tags": "0011110101001001111010101000011110000011100111111000010001011110000010012121122121112112222211121212122112222122222112121111111221211112222112121111111111111111111", "positions_angstrom": [[3.792, 8.636, 7.687], [7.759, 6.128, 5.954], [9.765, 1.165, 9.476], [5.197, 9.824, 12.1], [10.446, 8.786, 8.995], [1.404, 2.448, 10.982], [2.529, 9.743, 5.758], [4.172, 4.887, 9.855], [0.84, 8.974, 7.561], [9.548, 7.4, 8.999], [9.82, 1.981, 8.09], [0.315, 0.647, 6.07], [0.748, 8.654, 10.386], [5.934, 2.507, 5.664], [5.158, 8.145, 8.428], [6.728, 10.345, 11.738], [0.436, 3.704, 10.51], [3.182, 1.137, 9.111], [4.621, 2.423, 16.526], [5.305, 6.587, 8.046], [10.051, 1.841, 15.969], [7.894, 6.068, 7.565], [5.39, 4.236, 10.788], [7.062, 10.428, 5.618], [8.781, 2.183, 10.335], [6.581, 5.103, 5.506], [7.075, 1.338, 7.816], [5.059, 8.904, 5.381], [7.426, 7.683, 5.545], [5.056, 8.364, 10.006], [3.319, 10.379, 10.142], [6.499, 0.488, 10.237], [9.331, 3.689, 10.731], [0.003, 4.905, 6.093], [1.467, 10.311, 6.843], [2.9, 5.617, 5.887], [6.392, 8.9, 7.686], [5.436, 4.038, 5.971], [6.117, 3.047, 9.867], [3.159, 8.379, 11.857], [0.602, 1.114, 10.395], [0.161, 3.307, 5.94], [8.515, 2.015, 5.767], [8.825, 4.071, 12.202], [1.537, 2.492, 12.545], [9.999, 7.514, 13.013], [1.8, 7.164, 13.79], [0.287, 6.676, 14.273], [6.1, 1.61, 9.107], [7.073, 1.446, 6.198], [10.377, 5.223, 7.692], [4.625, 1.343, 8.395], [3.629, 8.592, 6.051], [8.809, 4.991, 9.842], [6.535, 8.962, 6.047], [9.963, 1.967, 6.47], [4.356, 5.309, 8.311], [5.73, 4.806, 17.469], [9.2, 5.596, 5.372], [5.982, 3.239, 16.916], [2.75, 2.398, 10.035], [4.15, 9.306, 10.982], [9.454, 10.103, 9.126], [1.372, 5.433, 5.419], [4.016, 4.548, 5.3], [2.956, 5.472, 7.513], [5.168, 4.098, 7.587], [2.117, 0.875, 7.917], [10.48, 5.13, 14.3], [3.246, 7.139, 5.48], [9.157, 5.873, 8.545], [7.211, 0.872, 12.894], [4.272, 7.504, 23.7], [4.547, 6.298, 19.366], [0.775, 10.319, 23.655], [6.284, 0.655, 19.719], [4.302, 8.974, 20.096], [0.774, 3.699, 22.165], [4.275, 8.95, 22.178], [9.465, 5.566, 17.912], [6.027, 5.114, 21.683], [2.729, 10.162, 19.299], [7.164, 6.482, 19.545], [5.572, 7.488, 17.276], [4.274, 3.698, 22.167], [6.1, 2.617, 18.492], [9.202, 2.013, 14.567], [6.026, 10.364, 21.693], [0.774, 5.064, 23.64], [7.772, 10.318, 23.654], [7.776, 5.065, 23.64], [2.525, 5.112, 21.684], [7.955, 3.978, 20.014], [7.078, 8.889, 15.469], [3.711, 2.535, 18.361], [7.772, 2.26, 23.696], [7.508, 9.202, 20.11], [7.772, 7.505, 23.698], [4.251, 1.073, 19.716], [6.023, 6.36, 23.27], [5.328, 9.262, 16.386], [4.272, 2.258, 23.698], [0.774, 8.952, 22.18], [2.148, 5.373, 19.626], [9.608, 2.723, 19.174], [2.525, 2.584, 21.883], [9.524, 7.838, 21.888], [7.774, 8.951, 22.179], [9.523, 10.364, 21.698], [5.861, 8.0, 19.287], [6.023, 7.837, 21.887], [2.524, 10.365, 21.696], [9.523, 6.359, 23.27], [9.522, 1.117, 23.279], [2.524, 6.36, 23.27], [0.763, 3.825, 19.953], [9.25, 6.26, 19.68], [0.774, 2.26, 23.695], [9.563, 9.961, 19.58], [6.024, 1.113, 23.277], [7.043, 3.427, 15.774], [3.896, 6.06, 17.262], [0.956, 9.292, 20.035], [0.133, 1.078, 19.234], [0.678, 6.53, 20.047], [7.02, 6.221, 13.976], [4.035, 6.038, 15.348], [9.523, 2.585, 21.884], [4.278, 10.316, 23.652], [4.09, 9.218, 14.862], [4.275, 5.064, 23.64], [2.343, 1.218, 17.977], [2.917, 4.349, 17.939], [8.178, 1.214, 19.592], [1.176, 8.57, 12.34], [9.525, 5.112, 21.682], [6.022, 2.585, 21.884], [7.773, 3.7, 22.166], [2.525, 7.838, 21.888], [4.259, 3.789, 20.072], [6.036, 4.708, 19.563], [2.524, 1.115, 23.278], [6.074, 9.95, 18.18], [0.774, 7.505, 23.699], [10.158, 7.395, 15.617], [9.457, 8.127, 18.646], [7.05, 3.146, 13.453], [8.017, 6.656, 11.867], [6.317, 5.545, 11.059], [5.115, 3.615, 12.241], [7.729, 9.078, 11.922], [3.4, 9.459, 17.503], [4.429, 7.209, 13.619], [2.158, 6.742, 17.906], [8.875, 9.996, 14.206], [0.381, 3.286, 13.856], [7.754, 6.42, 16.024], [0.285, 7.128, 17.478], [1.056, 2.291, 15.511], [0.776, 9.99, 13.582], [9.473, 2.664, 17.238], [10.162, 0.208, 16.206], [2.085, 0.183, 15.651]]}, "structure_after_r2SCAN": {"cell_angstrom": [10.5, 10.5, 29.0], "elements": "O Si Si O Si Si O O O O O O O O Si Si O Si O O Si O Si O O O O O O O O O Si Si Si Si O Si O O O O O O O O O Si Si Si O O Si O Si Si Si O O Si O Si O O O O O O O O Si O O O O Hf O Hf Hf O O Hf O O Hf O O O O O O O O O Hf O O O O Hf Hf O Hf Hf Hf O O Hf O Hf O O Hf Hf Hf O Hf O Hf Hf O Hf O O O O O O O O O O O O Hf O O Hf O O Hf Hf O O O O Pm Pm O O O O Pm O Pm Mg Pm Mg O O O O Pm", "tags": "0011110101001001111010101000011110000011100111111000010001011110000010012121122121112112222211121212122112222122222112121111111221211112222112121111111111111111111", "positions_angstrom": [[3.792, 8.636, 7.687], [7.759, 6.128, 5.954], [9.758, 1.174, 9.478], [5.158, 9.873, 12.049], [10.429, 8.788, 8.957], [1.457, 2.402, 10.972], [2.529, 9.743, 5.758], [4.128, 4.845, 9.842], [0.84, 8.974, 7.561], [9.527, 7.413, 8.966], [9.82, 1.981, 8.09], [0.315, 0.647, 6.07], [0.796, 8.633, 10.292], [5.934, 2.507, 5.664], [5.158, 8.145, 8.428], [6.698, 10.256, 11.638], [0.439, 3.695, 10.738], [3.184, 1.122, 9.099], [4.28, 1.948, 16.218], [5.305, 6.587, 8.046], [10.045, 1.603, 15.705], [7.894, 6.068, 7.565], [5.411, 4.277, 10.746], [7.062, 10.428, 5.618], [8.798, 2.21, 10.355], [6.581, 5.103, 5.506], [7.075, 1.338, 7.816], [5.059, 8.904, 5.381], [7.426, 7.683, 5.545], [5.094, 8.394, 9.992], [3.295, 10.374, 10.149], [6.533, 0.457, 10.173], [9.317, 3.715, 10.787], [0.003, 4.905, 6.093], [1.467, 10.311, 6.843], [2.9, 5.617, 5.887], [6.392, 8.9, 7.686], [5.436, 4.038, 5.971], [6.122, 3.039, 9.881], [3.197, 8.214, 11.735], [0.595, 1.12, 10.39], [0.161, 3.307, 5.94], [8.515, 2.015, 5.767], [8.647, 4.17, 12.17], [1.829, 2.309, 12.491], [10.066, 7.142, 12.716], [1.831, 6.989, 13.644], [0.336, 6.444, 14.055], [6.097, 1.606, 9.094], [7.073, 1.446, 6.198], [10.377, 5.223, 7.692], [4.625, 1.343, 8.395], [3.629, 8.592, 6.051], [8.847, 5.003, 9.852], [6.535, 8.962, 6.047], [9.963, 1.967, 6.47], [4.356, 5.309, 8.311], [5.455, 4.359, 16.986], [9.2, 5.596, 5.372], [5.67, 2.75, 16.556], [2.732, 2.423, 9.948], [4.128, 9.275, 10.962], [9.444, 10.109, 9.132], [1.372, 5.433, 5.419], [4.016, 4.548, 5.3], [2.956, 5.472, 7.513], [5.168, 4.098, 7.587], [2.117, 0.875, 7.917], [10.681, 4.895, 14.236], [3.246, 7.139, 5.48], [9.157, 5.873, 8.545], [7.236, 0.778, 12.77], [4.017, 7.218, 23.23], [4.334, 5.975, 18.876], [0.52, 10.032, 23.185], [6.01, 0.397, 19.282], [4.021, 8.624, 19.643], [0.519, 3.412, 21.695], [4.02, 8.664, 21.708], [9.149, 5.341, 17.402], [5.772, 4.827, 21.213], [2.477, 9.832, 18.87], [6.908, 6.178, 19.023], [5.416, 7.207, 16.769], [4.019, 3.411, 21.697], [5.796, 2.274, 18.167], [9.216, 1.76, 14.309], [5.771, 10.077, 21.223], [0.518, 4.777, 23.17], [7.517, 10.031, 23.184], [7.521, 4.778, 23.17], [2.27, 4.826, 21.214], [7.712, 3.71, 19.559], [7.147, 8.932, 15.318], [3.336, 2.216, 17.987], [7.517, 1.974, 23.226], [7.278, 8.882, 19.673], [7.517, 7.218, 23.228], [3.954, 0.76, 19.316], [5.768, 6.074, 22.8], [5.215, 9.033, 15.932], [4.017, 1.972, 23.228], [0.519, 8.665, 21.71], [2.014, 5.136, 19.118], [9.401, 2.427, 18.838], [2.27, 2.297, 21.412], [9.269, 7.551, 21.418], [7.519, 8.665, 21.709], [9.268, 10.077, 21.228], [5.61, 7.708, 18.83], [5.768, 7.55, 21.417], [2.268, 10.078, 21.225], [9.268, 6.072, 22.8], [9.267, 0.83, 22.809], [2.269, 6.073, 22.8], [0.551, 3.565, 19.524], [8.968, 5.92, 19.188], [0.519, 1.974, 23.224], [9.279, 9.683, 19.084], [5.768, 0.826, 22.807], [6.788, 2.592, 15.488], [3.756, 5.704, 16.69], [0.677, 8.947, 19.538], [-0.091, 0.808, 19.009], [0.427, 6.239, 19.354], [6.872, 6.346, 13.827], [3.813, 5.382, 14.827], [9.268, 2.298, 21.414], [4.023, 10.03, 23.182], [4.102, 8.636, 14.432], [4.02, 4.777, 23.17], [2.002, 0.867, 17.635], [2.655, 4.067, 17.478], [7.924, 0.899, 19.086], [1.204, 8.35, 12.201], [9.27, 4.826, 21.212], [5.767, 2.298, 21.414], [7.518, 3.413, 21.695], [2.27, 7.552, 21.418], [3.966, 3.526, 19.622], [5.775, 4.402, 19.076], [2.269, 0.828, 22.808], [5.796, 9.633, 17.829], [0.519, 7.218, 23.229], [10.107, 7.236, 15.324], [9.114, 7.857, 18.093], [7.11, 2.941, 13.316], [7.935, 6.628, 11.845], [6.211, 5.679, 10.916], [5.202, 3.751, 12.25], [7.694, 8.983, 11.837], [3.234, 9.253, 17.009], [4.441, 6.661, 13.235], [2.091, 6.503, 17.421], [8.832, 9.969, 13.961], [0.931, 3.213, 13.87], [7.824, 6.744, 15.847], [0.199, 6.902, 17.231], [1.092, 2.0, 15.357], [0.696, 9.763, 13.411], [9.425, 2.454, 16.918], [10.12, -0.032, 15.974], [1.941, -0.139, 15.364]]}, "notes_on_the_results": {"known_limit": "Where our DFT code holds a lanthanide's 4f shell in the core, it uses pslibrary's PAW files with an added f projector. That projector was set by agreement with VASP, so a repeat in VASP isn't wholly independent. "}, "run_times": ["melt and quench of 2 cells with the learned potential PET-MAD, 64 runs (163 atoms): 2,687 to 6,973 s each on 4 vCPUs (AMD EPYC, Intel Xeon).", "r²SCAN relaxation in our DFT code, 128 runs (163 atoms): 160 to 1,145 s each on 16 vCPUs (AMD EPYC, Intel Xeon).", "HSE06 single point in our DFT code, 4 runs (163 atoms): 549 to 961 s each on 16 vCPUs (AMD EPYC, Intel Xeon)."]}